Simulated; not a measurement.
{"formula": "YRuGa5", "space_group": "P4/mmm", "property": "plasma frequency and Fermi velocity", "method": {"name": "r²SCAN", "program": "The DFT code and BoltzTraP2 26.3.1", "known_error": "In our tests on 28 metals, its plasma frequencies missed the measured ones by 13% in the median and were mostly too high, most of all in the magnets Fe and FeSn, at 1.7 and 2.6 times the measured."}, "notes": ["BoltzTraP2 interpolated the bands from 390 irreducible k-points. The sums over the Fermi surface are at 300 K, without spin–orbit coupling. The plasma frequency is Drude's, unscreened. All electrons are taken to have one mean free path λ, which isn't calculated. Correlations that make electrons heavier are left out."], "values": {"plasma_frequency_eV": 4.87, "rms_fermi_velocity_1e5_m_per_s": 7.28, "resistivity_times_mean_free_path_1e-16_ohm_m2": 15.5, "lowest_plasma_frequency_eV": 4.49, "highest_plasma_frequency_eV": 5.05, "resistivity_times_mean_free_path_along_best_axis_1e-16_ohm_m2": 14.1, "resistivity_times_mean_free_path_along_worst_axis_1e-16_ohm_m2": 19.2}, "structure": {"cell": {"a": 4.287, "c": 6.862}, "sites": [["Y", "1a", 0, 0, 0], ["Ru", "1b", 0, 0, 0.5], ["Ga", "1c", 0.5, 0.5, 0], ["Ga", "4i", 0, 0.5, 0.3067]], "relaxed_in": "r²SCAN", "starting_structure": "a calculated one from the Alexandria database"}, "ground_state": {"method": "r²SCAN", "program": "dft", "energy_above_hull_meV_per_atom": 41, "magnetic_order": "none"}, "notes_on_the_results": {"notes": ["The plasma frequency is 5.05 eV in the ab plane and 4.49 along c, with a root mean square of 4.87. On their own k-mesh, these sums have 0.31 states per eV and atom at the Fermi level.", "The resistivity times λ is 14.1 × 10⁻¹⁶ Ω m² in the ab plane and 19.2 along c, with a harmonic mean of 15.5."]}, "run_times": {"this_property": ["r²SCAN single point with band energies, 2 runs (7 atoms, 384 k-points): 8 s (bands at 72 k-points) and 13 s (bands at 165 k-points) on 4 vCPUs (AMD EPYC).", "r²SCAN single point with band energies, 3 runs (7 atoms, 384 k-points): from 8 s to 9 s (both of those: bands at 320 k-points) on 16 vCPUs (AMD EPYC), summing to 25 s.", "BoltzTraP2, band interpolation and Boltzmann transport, 3 runs (7 atoms, 4 bands): from 9 s (72 irreducible k-points) to 12 s (390 irreducible k-points) on 4 vCPUs (AMD EPYC), summing to 30 s.", "Together these used 10 vCPU-minutes."]}}